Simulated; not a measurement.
{"formula": "Ca2Cu3AgGa4", "space_group": "P-4m2", "property": "optical response and colour of a metal", "method": {"name": "r²SCAN", "program": "dft", "known_error": "In our tests on 21 metals, its reflectance near 633 nm missed the measured one by 4 percentage points in the median, but by 19 to 28 in copper, TiN and AuAl₂, and in an earlier test by 38 in VN."}, "notes": ["The spectrum is that of independent particles, without local fields or spin–orbit coupling. The free electrons' damping isn't calculated, but taken as 0.1 eV. The transitions between bands are smeared by 0.1 eV, and their lifetimes, which would smooth peaks and dips, are left out.", "A reflectance is a flat surface's at normal incidence, and the colour is that of its mirror reflection in daylight. They and ε are means over polarisations. The film is free-standing and has that mean ε, and the sunlight is AM1.5G. The sphere is far smaller than the wavelength, and a value for a range is a mean over photon energy.", "r²SCAN puts the filled d bands of Cu too high, so any transitions from them begin too low, in a true metal by some tenths of an eV.", "The lowest plasmon is taken as the first energy at which ε₁ rises through zero with an ε₂ under 2, or under 5 if that zero is sharp. The strongest peak of energy loss can lie far higher. Over 8 eV ε₁ often grazes zero, so the plasmon can be many eV wide, and another zero could have counted. Its energy hasn't been tested against measurement."], "structure": {"cell": {"a": 4.121, "c": 10.633}, "sites": [["Ca", "2g", 0, 0.5, 0.2576], ["Cu", "1a", 0, 0, 0], ["Cu", "2g", 0, 0.5, 0.6295], ["Ag", "1b", 0.5, 0.5, 0], ["Ga", "1c", 0.5, 0.5, 0.5], ["Ga", "1d", 0, 0, 0.5], ["Ga", "2g", 0, 0.5, 0.8567]], "relaxed_in": "r²SCAN", "starting_structure": "a calculated one from the Alexandria database"}, "values": {"unscreened_plasma_energy_of_free_electrons_eV": 6.45, "least_unscreened_plasma_energy_over_polarisations_eV": 5.74, "polarisation_of_plasmon_and_onset": "across c", "lowest_plasmon_eV": 12.31, "interband_onset_eV": null, "reflectance_percent": {"450 nm": 70, "550 nm": 78, "633 nm": 77, "650 nm": 77}, "permittivity_at_633_nm": {"ε1": -18, "ε2": 14}, "interband_ε2": {"0.5 eV": 61, "0.75 eV": 40, "1 eV": 26, "1.25 eV": 19, "1.5 eV": 19, "2 eV": 12, "3 eV": 3.7, "5 eV": 5.5}, "plasmonic_quality_−ε1/ε2_at_633_nm": 1.3, "colour_CIELAB": {"L*": 90, "a*": -2, "b*": 7, "C*": 7}, "sunlight_absorbed_by_an_opaque_piece_percent": 24, "daylight_through_a_10_nm_film_percent": 34, "width_of_hyperbolic_range_eV": 0.0, "absorption_of_a_small_sphere_in_water_um2_per_um3": {"400 to 700 nm": 30, "700 to 1350 nm": 3.5}, "mean_interband_ε2_from_800_to_2500_nm": 30}, "ground_state": {"method": "r²SCAN", "program": "dft", "energy_above_hull_meV_per_atom": 46, "magnetic_order": "none"}, "notes_on_the_results": {"notes": ["The free electrons' plasma energy is 6.45 eV (6.8 across c and 5.7 along c). The plasmon is given for light polarised across c, where the crystal conducts best. With the transitions between bands, the lowest plasmon lies at 12.31 eV, where that polarisation's ε₁ rises through zero and ε₂, with the free electrons' part, is 0.74. By axis, the lowest plasmons are: none under 8 eV across c and 3.12 eV along c.", "Up to 8 eV, the mean ε₂ of the transitions between bands has a local peak of 7.8 at 4.1 eV. For light polarised across c, the ε₂ of the transitions between bands is already over 1 at 0.3 eV, the lowest energy that is looked at, so no onset is given. A clear window, in which it stays under 1 just above the plasmon, is looked for only where the plasmon lies under 5 eV.", "At 633 nm, depending on the polarisation, it reflects 75% across c and 82% along c, a contrast of 7 points.", "Between 0.5 and 5 eV, a small sphere of it in water absorbs with its most prominent peak at 2.92 eV, where its cross-section for each volume is 76 μm² per μm³ and ε is −2.8 + 2.7i for the polarisation that absorbs most. By 5 eV that cross-section has risen further, to 92. The sphere's plasmon needs ε₁ near −3.5 and a small ε₂.", "From 3.12 eV to 4.18 eV, ε₁ is negative for one polarisation and positive for another. But to count as hyperbolic it has to be larger in size than ε₂ in both, and no such range is 0.05 eV wide. Within that stretch it comes nearest at 3.28 eV, where ε is −2.5 + 4.6i across c and 1.2 + 5.2i along c."]}, "run_times": {"this_property": ["r²SCAN single point with independent-particle optics (10 atoms, 324 k-points, 162-point k-mesh for the optics, 142 bands, k·p interpolation between the k-points): 2.1 min on 4 vCPUs (AMD EPYC)."]}}